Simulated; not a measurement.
{"formula": "EuNH", "space_group": "Pnma", "property": "magnetic ground state among collinear orders", "method": {"name": "r²SCAN", "program": "dft", "known_error": "On compounds whose moments are Eu's in our tests, it told rightly whether a magnet has a net moment or is an antiferromagnet in 40 of 65, gave a net moment to 25 of the 51 antiferromagnets, and gave moments to all 6 that have no magnetic order. Its competing phases and elements may have used any of our builds. Put on one zero, their energies agreed within 0.13 meV per atom in nine of ten, but about one magnetic run in fifty ended in another state."}, "notes": ["The moments are spins alone, and a site's is that within a sphere whose radius is about 0.4 of its atom's shortest bond.", "The polarisation is averaged over about 0.1 eV.", "r²SCAN can make the volume of a compound of divalent Eu 5% too small.", "r²SCAN can choose the wrong magnetic order in a metal."], "caution": "Some of these results are doubtful; see the notes after them.", "structure": {"cell": {"a": 7.356, "b": 3.844, "c": 5.425}, "sites": [["Eu", "4c", 0.1464, 0.25, 0.1979], ["N", "4c", 0.122, 0.25, 0.7384], ["H", "4c", 0.0145, 0.25, 0.6142]], "relaxed_in": "r²SCAN", "starting_structure": "a calculated one from the Open Quantum Materials Database"}, "values": {"magnetic_order": "ferromagnetic", "kind_of_order_is_decided_in_this_method": true, "net_moment_μB_per_formula_unit": 6.99, "magnetisation_T": 2.12, "site_moments_μB": {"Eu": 6.62, "N": -0.04}, "spin_polarisation_at_fermi_level_percent": 84, "list_of_orders": [{"order": "parallel spins", "energy_meV_per_magnetic_atom": 0}, {"order": "spins opposed in 1/4 of the Eu–Eu pairs at 3.60 Å, 1/4 at 3.66 Å, half at 5.35 Å and none at 5.42 Å", "energy_meV_per_magnetic_atom": 22}, {"order": "spins opposed in none of the Eu–Eu pairs at 3.60 Å, half at 3.66 Å, half at 5.35 Å and all at 5.42 Å", "energy_meV_per_magnetic_atom": 26}, {"order": "spins opposed in all of the Eu–Eu pairs at 3.60 Å, none at 3.66 Å, all at 5.35 Å and none at 5.42 Å", "energy_meV_per_magnetic_atom": 32}, {"order": "spins opposed in half of the Eu–Eu pairs at 3.60 Å, half at 3.66 Å, all at 5.35 Å and all at 5.42 Å", "energy_meV_per_magnetic_atom": 41}]}, "ground_state": {"method": "r²SCAN", "program": "dft", "energy_above_hull_meV_per_atom": 0}, "notes_on_the_results": {"notes": ["By their coarse meshes of k-points, the list's energies can be several meV off.", "The pairs that N bridges at over 140° are Eu–N–Eu at 5.35 Å (175°) and 5.42 Å (172°).", "This is the lowest state found from 13 collinear starts. The list's distances and energies, per Eu, are from rougher runs with fewer k-points, on the structure relaxed from parallel spins. With the two compared states relaxed and with the full k-points, the best other state of short period (spins opposed in none of the pairs at 3.60 Å, half at 3.66 Å, half at 5.35 Å and all at 5.42 Å) lies 26 meV per Eu higher. An order that turns over less often, as with two layers up and two down, or unevenly, as with one spin in four, lies closer to parallel spins, at +21 meV per Eu with the full k-points, but isn't counted as the best other state. The list leaves out further states, from +36 up.", "It isn't a half-metal: the minority spin has a gap of 2.42 eV, but the Fermi level lies 0.13 eV above it. r²SCAN puts europium's filled 4f states too high, which often closes a gap, and then makes its magnetic order and spin polarisation unreliable. In that functional the crystal's electrons nearly fill whole bands, so the real one may well be a semiconductor."]}}